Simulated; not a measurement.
{"material": "amorphous Zr₆₆.₇Fe₁₆.₆Ni₁₆.₆", "nominal_atomic_percent": {"Fe": 16.6, "Ni": 16.6, "Zr": 66.7}, "how_its_cells_were_made": "The learned potential PET-OMat-S 1.0 cooled 6 melts of about 101 atoms (starting temperature 1800 to 1900 K) at 14 to 15 K/ps, with its pressure corrected to DFT's, to 45% of their starting temperature, and then to 300 K in a few ps. VASP, in r²SCAN at one k-point, with collinear spin from a ferromagnetic start, then relaxed each glass's atoms and volume at 0 K. So fast a quench leaves more disorder than a real glass has, and the composition may really crystallise or unmix.", "cell": "Number 5 of 6. One cell's values scatter about the glass's.", "atoms_in_the_cell": {"Fe": 16, "Ni": 16, "Zr": 66}, "structure": {"method": "A learned potential's quench, relaxed in r²SCAN by VASP.", "cubic_cell_side_angstrom": 12.32, "positions_angstrom": {"Fe": [[11.02, 12.06, 2.9], [10.91, 3.24, 4.98], [0.93, 5.12, 5.89], [2.02, 5.73, 0.9], [0.74, 5.25, 8.28], [4.72, 9.24, 6.65], [1.31, 7.47, 8.95], [4.59, 5.24, 0.17], [0.99, 11.01, 11.33], [1.5, 0.81, 7.82], [2.41, 9.05, 6.64], [11.5, 6.88, 4.49], [7.61, 9.71, 6.56], [8.09, 5.44, 6.62], [10.68, 5.17, 1.39], [6.99, 4.61, 11.95]], "Ni": [[2.91, 9.91, 12.22], [2.57, 0.97, 5.57], [10.62, 4.8, 9.63], [4.51, 1.39, 11.3], [10.12, 1.13, 10.95], [4.81, 5.81, 8.82], [3.85, 7.44, 11.92], [7.01, 2.52, 8.15], [10.36, 9.72, 1.58], [2.52, 2.86, 2.3], [5.69, 3.21, 3.93], [3.9, 11.17, 10.21], [8.0, 2.11, 1.02], [0.07, 3.34, 0.94], [7.47, 10.31, 2.18], [6.94, 8.77, 4.32]], "Zr": [[5.52, 0.71, 9.14], [6.32, 12.22, 0.01], [0.43, 2.58, 6.48], [7.14, 0.88, 3.26], [12.24, 0.94, 0.11], [11.87, 7.32, 1.78], [5.22, 3.71, 10.3], [3.64, 8.62, 9.21], [5.1, 1.62, 6.04], [8.14, 9.37, 12.16], [8.5, 11.63, 10.0], [10.12, 10.35, 7.47], [5.39, 2.74, 1.12], [10.67, 5.15, 6.88], [3.43, 11.43, 7.38], [6.8, 5.85, 4.43], [9.99, 3.58, 11.97], [7.86, 0.19, 6.91], [2.47, 3.21, 12.12], [4.05, 5.21, 2.61], [0.51, 11.38, 6.14], [2.73, 5.68, 10.25], [0.09, 7.89, 6.69], [0.57, 10.59, 1.57], [10.46, 0.81, 5.48], [6.18, 6.89, 10.71], [7.78, 4.55, 1.93], [3.07, 6.34, 6.99], [5.71, 4.31, 6.98], [7.69, 2.13, 10.8], [9.83, 5.31, 3.91], [1.69, 7.06, 4.2], [0.78, 1.11, 3.38], [3.97, 0.95, 3.4], [2.2, 0.72, 10.13], [2.59, 10.37, 4.24], [0.13, 3.01, 9.77], [3.07, 3.71, 4.96], [11.57, 9.42, 4.09], [10.92, 10.11, 11.21], [8.87, 10.81, 4.28], [9.58, 2.52, 8.16], [5.31, 9.6, 11.65], [9.32, 6.65, 12.04], [5.74, 11.11, 5.13], [1.21, 8.26, 11.42], [9.22, 7.82, 5.82], [3.0, 0.04, 0.65], [0.87, 10.15, 8.89], [0.04, 5.43, 11.57], [6.32, 7.34, 7.28], [8.15, 3.09, 5.35], [11.17, 7.33, 9.39], [11.53, 0.28, 9.02], [8.12, 5.08, 9.29], [4.96, 10.44, 2.26], [2.91, 8.19, 1.79], [8.91, 7.93, 2.72], [6.17, 7.37, 1.55], [2.98, 3.14, 8.1], [8.53, 8.21, 9.09], [0.46, 4.39, 3.23], [10.28, 2.31, 2.62], [9.3, 12.07, 0.95], [6.28, 10.16, 8.63], [4.55, 7.97, 4.37]]}}, "density": {"method": "The volume that VASP's r²SCAN gave after the learned potential's quench.", "known_error": "Against 31 measured amorphous metals it was 3% high on average, and its root-mean-square error in a change was 9%.", "g_per_cm3": 6.97}}